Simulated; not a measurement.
{"title": "Ta dissolved in Re", "series": ["Guests in Re, on the host's site", "Ta in elemental metals, on the host's site"], "method": "Plane-wave PAW DFT in our DFT code, in a neutral periodic cell of the ideal crystal, of fixed size, at 0 K, with no zero-point energy or spin–orbit coupling. The learned potential PET-OMat-S 1.0 proposed starting structures, and gives none of the values. r²SCAN relaxed them with quicker settings: a 2×2×2 k-mesh, a smearing of 0.2 eV, coarser grids, larger cores for a host's late metals, and plane waves that fade out around 390 eV. r²SCAN's energies are single points at those structures, on a 6×6×5 mesh (interpolated from a coarser one) with that cutoff at 450 eV and a search for lower electronic and magnetic states, and are extrapolated from a smearing of 0.1 eV to none. PBEsol, RPBE and optB86b-vdW gave single points on the coarse mesh, with spin only where r²SCAN has moments and with those structures stretched to each one's own lattice, and take r²SCAN's correction for the mesh. Tantalum has 13 valence electrons.", "definitions": "A solution energy is that of putting one guest atom in the crystal, and is positive where that costs energy. The guest comes from body-centred cubic Ta. A removed host atom joins the host. A relaxation volume is by how much the defect would swell the crystal at a fixed shape (which the bulk modulus also assumes), from the cell's pressure. The strain energy is roughly what that swelling would take off the solution energy, and hasn't been taken off. A route's highest saddle includes the making of any vacancy, and so is its activation energy in equilibrium, along its easiest direction. Routes and sites that aren't listed aren't compared, and may be lower.", "known_errors": "These solution energies haven't been checked against measurements. In metals, solutes' activation energies by vacancies were on average 6% off the measured ones, and their differences 74%. That misses our mark for the differences. In tests, a final mesh 1.6 times as dense moved 9 solution energies by 0.03 eV on average (0.9% of their size, and 0.06 eV at most). Cells of twice the size moved 15 solution energies by 0.05 eV on average (1.4% of their size, and 0.19 eV at most). VASP in our DFT code's place moved 9 solution energies by 0.01 eV on average (0.3% of their size, and 0.03 eV at most).", "host": {"name": "Re", "structure": "hexagonal close-packed", "space_group": "P6_3/mmc (194)", "r²SCAN lattice constants, Å": [2.759, 2.759, 4.46], "r²SCAN bulk modulus, GPa": 387, "supercell": "96 sites, at least 11.04 Å from their images"}, "sites": {"on the Re site": {"solution energy, eV": {"r²SCAN": 0.48, "PBEsol": 0.48, "RPBE": 0.44, "optB86b-vdW": 0.42}, "agreement": "r²SCAN, PBEsol, RPBE and optB86b-vdW put it from 0.42 to 0.48 eV, a spread of 12% of r²SCAN's value.", "in r²SCAN": {"guest's nearest atoms' distances, Å": {"Re": [2.78, 2.78, 2.79, 2.79, 2.79, 2.79, 2.8, 2.8, 2.81, 2.81, 2.81, 2.81]}, "guest's Bader charge, e": 1.23, "guest's Bader volume, Å³": 12.4, "guest's moment, μB": 0.0, "relaxation volume, Å³": 3.5, "those distances in the perfect crystal, Å": {"Re": [2.74, 2.74, 2.74, 2.74, 2.74, 2.74, 2.76, 2.76, 2.76, 2.76, 2.76, 2.76]}, "guest's distance from the site, Å": 0.02, "largest move of a host atom, Å": 0.07, "strain energy of the fixed cell, eV": 0.01, "atoms around the guest (x y z from it, Å)": "Re 1.39 -2.41 0.00; Re 2.78 0.01 0.00; Re -1.41 -2.41 0.00; Re 1.38 2.43 0.00; Re 1.38 -0.79 -2.30; Re 1.38 -0.80 2.30; Re -2.80 0.00 0.00; Re -1.40 2.43 0.00; Re -0.02 1.62 -2.29; Re -1.41 -0.79 2.30; Re -1.41 -0.79 -2.29; Re -0.02 1.62 2.30"}}}, "compared": {"each route's highest saddle over the guest on its lowest site, eV": {"by vacancies": {"r²SCAN": 4.65, "PBEsol": 4.98, "RPBE": 4.48, "optB86b-vdW": 4.79}}}, "run_times": ["r²SCAN relaxation of the perfect supercell, in our DFT code (96 atoms): 49 s on 16 vCPUs (AMD EPYC).", "r²SCAN single points at the full cutoff, on the fine mesh with a search for lower electronic states, and on the coarse mesh, in our DFT code, 2 runs (96 atoms): 520 to 1,089 s each on 16 vCPUs (AMD EPYC).", "single points in PBEsol, RPBE, optB86b-vdW, in our DFT code, 2 runs (96 atoms): 114 to 823 s each on 8 vCPUs (AMD EPYC, Intel Xeon).", "relaxations of a reference crystal or molecule in each functional, in our DFT code, 4 runs (1 to 2 atoms): 5 to 14 s each on 8 vCPUs (AMD EPYC).", "a search for single sites' forms with the learned potential PET-OMat-S 1.0, which only proposes structures (96 atoms): 44 s on 4 vCPUs (Intel Xeon).", "r²SCAN relaxations of one site, in our DFT code (96 atoms): 153 s on 8 vCPUs (AMD EPYC)."]}